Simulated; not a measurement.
{"formula": "MgIn2IrO6", "space_group": "R3", "property": "electric field gradients and quadrupole couplings", "method": {"name": "r²SCAN", "program": "dft", "known_error": "These runs use the DFT code's usual PAW data, as the ground state did."}, "notes": ["The gradients are for atoms at rest. Vzz is the tensor's principal value of largest size. A coupling is the size of eQVzz/h, for the isotope's tabulated quadrupole moment Q (Stone, IAEA, INDC(NDS)-0833, 2021). A site's number counts its element's sites in the structure's order.", "Spin–orbit coupling is left out, which can move the gradients at and beside In and Ir. In our tests it moved some heavy elements' by next to nothing, and Bi's in Bi₂Se₃ by over half.", "The gradient at Ir depends on how its open d shell is filled, which spin–orbit coupling, left out here, can change. In our tests on four salts of Fe with nearly degenerate d orbitals, the splittings were mostly 1.6 to 3 times too large.", "The remaining notes are on the crystal's structure and ground state.", "The magnetic orders were compared without spin–orbit coupling, which is strong on Ir, and can change which is lowest.", "r²SCAN can choose the wrong magnetic order, or give one to a crystal that really has none."], "caution": "Some of these results are doubtful; see the notes after them.", "structure": {"cell": {"a": 5.352, "c": 14.024}, "sites": [["Mg", "3a", 0, 0, 0], ["In", "3a", 0, 0, 0.2147], ["In", "3a", 0, 0, 0.7204], ["Ir", "3a", 0, 0, 0.5092], ["O", "9b", 0.0124, 0.3804, 0.7693], ["O", "9b", 0.0233, 0.7189, 0.6002]], "relaxed_in": "r²SCAN", "starting_structure": "a calculated one from the Alexandria database"}, "values": {"sites": {"Mg": {"Vzz_1e21_V_per_m2": 0.47, "asymmetry": 0.44, "isotope": "25Mg", "quadrupole_coupling_size_MHz": 2.24, "highest_NQR_line_MHz": 0.649}, "In1": {"Vzz_1e21_V_per_m2": 8.14, "asymmetry": 0.17, "isotope": "115In", "quadrupole_coupling_size_MHz": 152, "highest_NQR_line_MHz": 25.3}, "In2": {"Vzz_1e21_V_per_m2": 9.24, "asymmetry": 0.27, "isotope": "115In", "quadrupole_coupling_size_MHz": 173, "highest_NQR_line_MHz": 28.6}, "Ir": {"Vzz_1e21_V_per_m2": -31.3, "asymmetry": 0.22, "Vzz_axis": "towards a neighbouring O", "isotope": "191Ir", "quadrupole_coupling_size_MHz": 617, "highest_NQR_line_MHz": 311}, "O1": {"Vzz_1e21_V_per_m2": -6.9, "asymmetry": 0.9, "isotope": "17O", "quadrupole_coupling_size_MHz": 4.27, "highest_NQR_line_MHz": 1.15}, "O2": {"Vzz_1e21_V_per_m2": -6.88, "asymmetry": 0.71, "isotope": "17O", "quadrupole_coupling_size_MHz": 4.26, "highest_NQR_line_MHz": 1.18}}}, "ground_state": {"method": "r²SCAN", "program": "dft", "energy_above_hull_meV_per_atom": 98, "magnetic_order": "antiferromagnetic"}, "notes_on_the_results": {"notes": ["By Löwdin's projections in the DFT code, Ir's d orbitals hold 7.01 electrons, and dxy + dx²−y² − (dxz + dyz)/2 − dz² is −0.53, with z along the axis of Vzz. These counts move charge from anions to cations, so they compare only between sites with like neighbours, and to about 0.03 electron. A positive imbalance makes Vzz more positive, but uneven p orbitals, which aren't counted, often outweigh it.", "The gradient at Ir is less sure than the known error says.", "The gradients are those of the magnetic state, whose order, uneven filling of the orbitals or slight distortion can give a site a gradient or an asymmetry that the structure's symmetry forbids. Where it makes a site's atoms differ, the largest is given. Vzz runs from −6.90 to +6.89 at O1 and from −6.88 to +5.53 at O2. An NQR line leaves out the hyperfine field of that order, which would split it.", "Where the asymmetry is near 1, Vzz's sign and axis say little.", "The remaining notes are on the crystal's structure and ground state.", "A distortion to a lower symmetry strains the crystal by up to 1.0% and shifts atoms by up to 0.03 Å, which is averaged out in the structure that is given.", "Without a U, the gap in r²SCAN of a compound with moments on an open d shell can be several times too narrow.", "We don't give the band gap with spin–orbit coupling, which is in doubt."]}, "run_times": {"this_property": ["r²SCAN single point with electric field gradients (20 atoms, 168 k-points, spin-polarised): 62 s on 16 vCPUs (Intel Xeon).", "r²SCAN single point (20 atoms, 168 k-points, spin-polarised): 55 s on 16 vCPUs (AMD EPYC).", "Together these used 31 vCPU-minutes."]}}